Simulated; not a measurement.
{"formula": "AgBiP2Se6", "space_group": "R-3", "property": "point defect", "of": {"defect": "Ag vacancy"}, "method": {"name": "r²SCAN+rVV10 supercell at one k-point, searched from several starting structures in PBEsol, corrected for its size, and set against HSE06's band edges", "program": "VASP 6.6.1, with our DFT code for the band edges and the permittivity, and pydefect 0.10.1 for the correction", "known_error": "This sort of defect wasn't checked systematically, but donors' levels deeper than 0.1 eV were 0.4 eV from measured ones on average, and anion vacancies' 0.6 eV; formation energies were 0.5 eV off for Schottky and Frenkel pairs, nearly all in halides, and a like calculation of neutral oxygen vacancies was 0.8 eV off."}, "notes": ["Charges from +1 to −3 were calculated, in a supercell of 60 atoms whose images lie 11.5 Å apart. There, at one mean-value k-point, away from Γ, VASP relaxed 14 defect structures with PBEsol, and then, with r²SCAN+rVV10, the best at each charge that the defect held. A relaxation stops, often at its first step in the second functional, once it is predicted to gain under 4 meV more in the first or 8 meV in the second, and that gain is counted. One that runs out of steps may have up to 50 meV left. The size correction (after Kumagai and Oba) uses a static permittivity taken as 8 to 25 by axis. In our DFT code's perturbation theory with r²SCAN a polar vibration is too near zero in frequency to fix the permittivity, and that vibration is taken as real and very soft.", "The remaining notes are on the crystal's structure and ground state.", "r²SCAN+rVV10 puts Cu's and Ag's filled d levels too high, so such a compound's gap is typically 0.6 to 1.1 eV too narrow, and can close.", "With spin–orbit coupling a gap in r²SCAN+rVV10 is usually too narrow, so it needn't be nearer the real one than the gap without."], "caution": "Some of these results are doubtful; see the notes after them.", "values": {"stable_charges": null, "transition_levels": null, "formation_energy_with_fermi_level_at_valence_band_top_eV": null, "formation_energy_with_fermi_level_in_mid_gap_eV": null}, "structure": {"cell": {"a": 6.665, "c": 40.044}, "sites": [["Ag", "6c", 0, 0, 0.0932], ["Bi", "6c", 0, 0, 0.4125], ["P", "6c", 0, 0, 0.2223], ["P", "6c", 0, 0, 0.2789], ["Se", "18f", 0.0009, 0.3746, 0.6274], ["Se", "18f", 0.0113, 0.6475, 0.8716]], "relaxed_in": "r²SCAN+rVV10", "starting_structure": "a measured one from the Crystallography Open Database"}, "ground_state": {"method": "r²SCAN+rVV10", "program": "our DFT code", "energy_above_hull_meV_per_atom": 0, "magnetic_order": "none"}, "notes_on_the_results": {"notes": ["The band edges are HSE06's, by our DFT code, 2.0 eV apart. Aligned by the mean electrostatic potential, HSE06's valence-band top lies 0.21 eV below r²SCAN+rVV10's, and its conduction-band bottom 0.20 eV above r²SCAN+rVV10's, whose gap is 1.62 eV with the supercell's settings. These values leave out spin–orbit coupling, which narrows the ground state's gap by 0.36 eV. Unless it is said below, a deep level stays put while those edges move, so its depth changes by that edge's shift.", "The defect's levels aren't settled, since at a charge of −3 the whole cell rearranged. Started from the same rearrangement, the perfect supercell gains nothing that matters in PBEsol, so the rearrangement is the defect's own, and reaches too far for this cell.", "The study goes on without counting those runs of the defect, so none of the numbers below is settled. As the Fermi level rises through the gap, the defect's charge goes from 0 to −1, then −2. (0/−1) lies 0.45 eV above the valence-band top and 1.60 eV below the conduction-band bottom: its hole traps itself on and around one Ag (one with 6 Se neighbours). That comes from the closed shell's own orbital, counted from the band edge, which avoids the self-interaction that spreads such a carrier. This level moves with that edge, so HSE06's shift is no part of its depth. In our tests a carrier that spreads this far over its neighbours came out 0.2 to 0.3 eV too deep in a cell of the usual size. (−1/−2) lies 1.65 eV above the valence-band top and 0.39 eV below the conduction-band bottom.", "At a charge of −1, its 6 nearest Se (at first 2.77 to 3.01 Å away) move about 0.05 Å inwards. At a charge of −2, with one unpaired electron and 72% of the atoms' spin on three Se and one P, its 6 nearest Se (at first 2.77 to 3.01 Å away) move about 0.05 Å inwards. At a charge of 0 the defect has the trapped hole. 32% of its orbital is on one Ag, with 43% in all on four Se nearby. The Ag's 6 bonds to Se, of 2.75 to 3.02 Å, change by between −0.28 and +0.19 Å. The Ag moves 0.26 Å relative to those neighbours.", "Formation energy, not settled: −0.44 eV with the Fermi level in mid-gap (0.14 eV at the valence-band top and −1.85 eV at the conduction-band bottom), under the conditions of growth that favour the defect most, with a chemical potential, counted from the element at 0 K, of −0.56 eV for Ag, in equilibrium with solid Bi₄(P₂Se₆)₃ from the Materials Project, solid P₂Se₇ (structure by analogy) and solid P₂Se₃ (structure by analogy). Under the conditions that favour it least, it costs 0.47 eV more. Where the energy is below zero, the defect would form until it had moved the Fermi level.", "At a charge of 0 the defect can capture an electron from the conduction-band bottom, which frees 1.60 eV. Its luminescence isn't settled, since its levels aren't, so these numbers are only for information. The atoms then move, by 6.2 amu^½ Å in mass-weighted distance, and give 0.29 eV to phonons, so the emission peaks at 1.31 eV. Of that relaxation, 0.12 eV is the correction for the cell's size, mostly for the ions' polarisation beyond it. The motion and its forces are only those within the cell. By the forces that set off that motion, the phonons' mean energy is 26 meV, and so the Huang–Rhys factor is 11. That makes the band 0.20 eV wide at half its height in the cold, and 0.30 eV at 300 K. The two states' parabolas cross 1.5 eV up, which is the classical barrier to capture without light. Any error in HSE06's gap passes into these energies.", "At a charge of −3 at least one starting structure didn't settle, or rearranged the whole cell, and is left out.", "These further numbers aren't settled. Another state at a charge of −3 isn't counted, since the whole cell rearranged. If it is counted, then by r²SCAN+rVV10's own states, at −1, −2 and −3, without the trapped one, (−1/−3) lies 0.70 eV below the conduction-band bottom.", "The remaining notes are on the crystal's structure and ground state.", "The ground state's band edges weren't searched for again with spin–orbit coupling, so its gap with that may be too wide."]}, "run_times": {"this_property": ["Our DFT code, r²SCAN single point (20 atoms, 25 k-points): 11 s on 4 vCPUs (AMD EPYC).", "Our DFT code, r²SCAN single point (20 atoms, 98 k-points): 10 s on 16 vCPUs (AMD EPYC).", "Our DFT code, r²SCAN single point with band energies, 3 runs (20 atoms, 25 k-points): from 8 s (bands at 19 k-points) to 10 s (bands at 41 k-points) on 16 vCPUs (AMD EPYC), summing to 27 s.", "Our DFT code, r²SCAN single point with band energies (20 atoms, 49 k-points, bands at 4 k-points): 20 s on 4 vCPUs (AMD EPYC).", "Our DFT code, HSE06 single point with band energies (20 atoms, 25 k-points, bands at 3 k-points): 3.7 min on 16 vCPUs (AMD EPYC).", "Our DFT code, r²SCAN DFPT Γ-point phonons, permittivity and Born charges with their ground state (20 atoms, 32 k-points, further k-points of its own for the field's response): 3.4 min on 16 vCPUs (AMD EPYC).", "pydefect, finite-size charge corrections, 37 runs: 2 to 5 s each on 4 vCPUs, summing to 90 s.", "Its runs, timed or not, include those on the perfect crystal, and any on an element, but not those behind its hull of competing phases."]}}